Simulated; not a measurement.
{"formula": "BaLaNi2Ge4", "space_group": "Amm2", "property": "electric field gradients and quadrupole couplings", "method": {"name": "r²SCAN", "program": "our DFT code", "known_error": "In our tests on 74 crystals, 83 quadrupole couplings of various elements lay typically 10% from the measured ones, and within 25% four times in five, though small ones can be far off."}, "notes": ["The gradients are for atoms at rest. Vzz is the tensor's principal value of largest size. A coupling is the size of eQVzz/h, for the isotope's tabulated quadrupole moment Q (Stone, IAEA, INDC(NDS)-0833, 2021). A site's number counts its element's sites in the structure's order."], "caution": "Some of these results are doubtful; see the notes after them.", "structure": {"cell": {"a": 4.261, "b": 4.439, "c": 17.312}, "sites": [["Ba", "2a", 0, 0, 0], ["La", "2b", 0.5, 0, 0.2184], ["Ni", "2a", 0, 0, 0.7887], ["Ni", "2b", 0.5, 0, 0.4201], ["Ge", "2a", 0, 0, 0.3553], ["Ge", "2a", 0, 0, 0.6538], ["Ge", "2b", 0.5, 0, 0.5682], ["Ge", "2b", 0.5, 0, 0.8536]], "relaxed_in": "r²SCAN", "starting_structure": "a calculated one from the Open Quantum Materials Database"}, "values": {"sites": {"Ba": {"Vzz_1e21_V_per_m2": -2.58, "asymmetry": 0.6, "isotope": "137Ba", "quadrupole_coupling_size_MHz": 14.7, "highest_NQR_line_MHz": 7.79}, "La": {"Vzz_1e21_V_per_m2": -3.27, "asymmetry": 0.6, "Vzz_axis": "along a", "isotope": "139La", "quadrupole_coupling_size_MHz": 16.3, "highest_NQR_line_MHz": 3.35}, "Ni1": {"Vzz_1e21_V_per_m2": 2.91, "asymmetry": 0.69, "isotope": "61Ni", "quadrupole_coupling_size_MHz": 11.4, "highest_NQR_line_MHz": 6.14}, "Ni2": {"Vzz_1e21_V_per_m2": 2.37, "asymmetry": 0.95, "isotope": "61Ni", "quadrupole_coupling_size_MHz": 9.3, "highest_NQR_line_MHz": 5.31}, "Ge1": {"Vzz_1e21_V_per_m2": -10.5, "asymmetry": 0.68, "isotope": "73Ge", "quadrupole_coupling_size_MHz": 49.6, "highest_NQR_line_MHz": 7.95}, "Ge2": {"Vzz_1e21_V_per_m2": 8.01, "asymmetry": 0.26, "isotope": "73Ge", "quadrupole_coupling_size_MHz": 38.0, "highest_NQR_line_MHz": 6.29}, "Ge3": {"Vzz_1e21_V_per_m2": 8.06, "asymmetry": 0.91, "isotope": "73Ge", "quadrupole_coupling_size_MHz": 38.2, "highest_NQR_line_MHz": 5.92}, "Ge4": {"Vzz_1e21_V_per_m2": -9.98, "asymmetry": 0.59, "isotope": "73Ge", "quadrupole_coupling_size_MHz": 47.3, "highest_NQR_line_MHz": 7.66}}}, "ground_state": {"method": "r²SCAN", "program": "our DFT code", "energy_above_hull_meV_per_atom": 55, "magnetic_order": "none"}, "notes_on_the_results": {"notes": ["The gradient at Ni1 and Ni2 is less sure than the known error says. In our repeats of gradients over 0.3 × 10²¹ V/m² that passed our other checks, our DFT code's and VASP's sizes differed by over a quarter at 17 of 48 sites of Ni and 12 of 44 of Ir, against 4% of all others.", "At Ba, Ni1, Ni2, Ge1, Ge2, Ge3 and Ge4, a coarser mesh of k-points may change the gradient by up to a quarter, or by 0.04 × 10²¹ V/m² where it is small.", "Where the asymmetry is near 1, Vzz's sign and axis say little."]}, "run_times": {"this_property": ["Our DFT code, r²SCAN single point with electric field gradients, 2 runs (8 atoms): 26 s (1,152 k-points) and 42 s (2,560 k-points) on 16 vCPUs (AMD EPYC)."]}}